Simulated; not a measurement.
{"material": "amorphous SiO₂/largely crystalline HfO₂ with an oxide layer of 50% Ta and 50% Y, at 3.6×10¹⁴ cations/cm²", "family": "thinner and thicker dipole layers between amorphous silica and largely crystalline hafnia", "design": {"dopant": "Y", "codopant": "Ta", "share": 50, "cations": 4}, "added_cations_1e14_per_cm2": {"Ta": 1.81, "Y": 1.81}, "method": "Learned potentials made this structure. NEP89 quenched the two films, and PET-MAD relaxed them, and then, with every mass set to 25 u, melted the middle of the stack at 5000 K, held it at 3200 K for 4.5 ps, cooled it to 1400 K in 9 ps and then to 100 K, and relaxed it. r²SCAN at 500 eV (PAW, Γ point, dipole correction) then relaxed it for up to 12 steps, towards 0.12 eV/Å. Atoms tagged 0 stayed where the potentials put them, and those tagged 2 moved as one body. The undoped stacks' and crystalline oxides' values were calculated beforehand in the DFT code, with the same PAW files. A threshold shift is the vacuum step of a blank, which is the same stack with a layer of HfO₂, less this stack's. The blank's layer has as many cations as this one. What HSE06 adds to the blank is taken from a blank with eight. No cell was tested for whether bonds still join the silica to the hafnia.", "check_against_measurements": "At this dose the method failed its check. With La, Al and Y, mean shifts from the blank were 0.165 V off, where predicting no shift gives 0.166, though the three came out in the measured order. From the stack with no layer, which wasn't the check's zero, they were 0.05 V off. The measured values were interpolated or scaled from other doses, and the other elements and quantities are unchecked at this one. Measured with Ta alone, in other stacks: about +0.1 V from a cap of unknown dose (Sato et al., VLSI Symposium 2008). Measured with Y alone, in other stacks: −0.14 V for 0.1 nm of its oxide, and −0.22 V for 0.7 nm (Zheng et al., IEEE Transactions on Electron Devices, 2022).", "limits": "There is no silicon channel, gate metal or fixed charge, and the layer was put at the interface by hand. The potentials have no explicit long-range electrostatics. PET-MAD's energies favour large dipoles more than r²SCAN's do, so it probably exaggerates differences between layers. The slab's free faces can set its gap. The melt's height is fixed by an assumed volume for each oxide, which the added thickness mostly repeats.", "note": "This is one small glass. Its step scatters from glass to glass by 0.6 to 1.2 V, depending on the layer, so only the mean of many is a prediction. A state's shares are as the DFT code divides it among the atoms, and another division would give other shares.", "zero_of_the_shifts": "The blank only adds HfO₂ to HfO₂, which should shift nothing, yet its vacuum step lies 0.21 ± 0.05 V from that of the stack with no layer, for an unknown cause. So the zero of these shifts is unsure by about that much, and those from the blank were mostly more negative than the measured ones. This layer's mean shift is negative from the blank and positive from the stack with no layer, so the calculation doesn't show which way it moves a threshold.", "threshold_shift_of_all_cells_V": {"mean": -0.13, "standard_error": 0.082, "cells": 127, "mean_from_the_stack_with_no_layer": 0.084}, "r2SCAN": {"vacuum_step_hafnia_less_silica_eV": -2.211, "slab_gap_eV": 4.105, "highest_filled_state_shares": {"Si": 0.03, "O": 0.95, "Hf": 0.01, "Y": 0.01, "Ta": 0.0}, "lowest_empty_state_shares": {"Si": 0.0, "O": 0.41, "Hf": 0.59, "Y": 0.0, "Ta": 0.01}, "threshold_shift_V": 0.276, "largest_force_left_eV_per_angstrom": 0.09, "dopants": {"Ta": {"effective_coordination_number": 4.84, "oxygen_bond_angstrom": 1.907, "share_of_its_oxygens_on_Si": 0.45, "share_of_its_oxygens_on_Hf": 0.55}, "Y": {"effective_coordination_number": 4.93, "oxygen_bond_angstrom": 2.254, "share_of_its_oxygens_on_Si": 0.3, "share_of_its_oxygens_on_Hf": 0.9}}, "Si_O_Si_bridges": 42, "oxygens_on_one_Si": 12, "O_O_bonds": 0}, "structure_from_the_learned_potentials": {"cell_angstrom": [10.5, 10.5, 28.0], "elements": "Si O O O O Si Si O O O Si O Si O O Si Si O Si Si O O O O O O O Si O O Si O O O O O O O Si O Si Si O O Si O Si O O O O Si O O O O Si O O O Si O O Si O O Si O O Si Si Si O Hf Hf O O O O O O O O Hf O Hf O O O O O Hf O Hf O Hf O O O O O Hf Hf O O Hf Hf O O O O O Hf Hf O O O O Hf Hf O O O O Hf Hf O O O O Hf Hf O O Hf Hf O Hf Hf O O O Hf O Y Y O O O Ta O O O O O Ta", "tags": "000001011011011100101010101100101100001101100101011011011110000110100100221222121111112221212121122121112212111222111122122112111222222112212211111111111111", "positions_angstrom": [[2.89, 8.423, 5.832], [7.888, 6.806, 6.18], [8.286, 2.009, 7.158], [9.665, 8.575, 5.684], [4.387, 8.602, 5.256], [9.243, 2.463, 12.541], [6.776, 9.222, 8.713], [4.323, 4.09, 9.442], [0.253, 3.04, 12.533], [8.072, 8.752, 7.849], [1.911, 6.163, 13.696], [10.018, 4.67, 10.641], [1.938, 3.24, 6.899], [6.961, 10.49, 9.75], [0.33, 8.416, 12.046], [9.105, 5.79, 9.936], [1.843, 8.073, 8.373], [3.144, 2.26, 6.419], [9.582, 8.447, 11.023], [1.388, 6.0, 6.374], [5.947, 2.274, 10.599], [4.971, 0.527, 5.667], [1.176, 6.254, 18.063], [1.742, 9.541, 5.475], [7.657, 5.906, 10.644], [8.966, 5.626, 8.368], [9.87, 7.198, 10.057], [6.358, 6.597, 13.938], [0.643, 9.047, 7.832], [0.4, 2.81, 6.595], [10.191, 0.718, 10.176], [2.182, 4.626, 6.136], [2.542, 6.974, 12.443], [7.987, 3.472, 12.386], [7.006, 9.18, 5.422], [5.868, 2.868, 6.111], [1.496, 6.551, 7.905], [10.315, 5.756, 6.076], [1.895, 8.202, 11.616], [6.337, 8.011, 9.77], [8.16, 8.385, 6.255], [6.141, 0.709, 10.987], [6.639, 0.842, 12.58], [10.125, 0.452, 6.204], [8.85, 5.644, 6.745], [1.154, 0.618, 10.801], [0.329, 9.528, 6.294], [2.081, 8.138, 9.977], [4.987, 1.571, 8.17], [9.215, 1.476, 11.238], [0.605, 5.5, 12.996], [9.874, 1.693, 7.176], [9.581, 9.738, 10.089], [4.702, 0.002, 11.053], [2.157, 7.042, 5.396], [5.949, 6.919, 12.355], [6.937, 7.285, 11.106], [2.07, 4.342, 11.021], [8.113, 8.288, 11.696], [5.635, 9.435, 7.586], [4.702, 1.822, 6.578], [6.578, 3.609, 8.472], [3.113, 8.473, 7.449], [0.636, 4.417, 11.786], [8.83, 1.932, 14.071], [1.97, 3.516, 8.484], [2.834, 3.565, 9.826], [10.328, 1.296, 8.661], [8.047, 4.34, 6.281], [5.373, 2.847, 9.203], [7.188, 3.207, 7.003], [5.518, 9.542, 5.973], [3.58, 2.144, 20.916], [0.079, 0.673, 22.309], [4.485, 4.769, 15.26], [7.075, 2.143, 20.92], [5.324, 4.631, 22.686], [5.33, 7.072, 22.736], [5.574, 5.98, 18.32], [5.331, 9.88, 22.682], [1.583, 7.022, 15.06], [8.811, 3.493, 19.145], [1.888, 8.709, 19.069], [5.664, 2.048, 17.506], [5.339, 0.674, 18.999], [10.35, 4.83, 18.583], [0.076, 4.671, 20.729], [0.074, 7.394, 20.923], [0.085, 9.922, 20.725], [8.844, 9.092, 19.037], [1.832, 9.877, 22.68], [5.122, 7.571, 17.134], [3.577, 4.672, 20.73], [3.737, 4.728, 18.519], [0.077, 2.146, 20.922], [7.234, 4.775, 18.611], [0.439, 8.786, 16.889], [3.578, 7.392, 20.926], [8.825, 4.631, 22.684], [1.853, 1.703, 15.572], [7.082, 7.39, 20.917], [3.662, 1.257, 14.876], [6.732, 2.629, 13.678], [2.948, 5.018, 14.158], [1.832, 1.819, 22.732], [3.58, 0.673, 22.307], [6.993, 9.863, 18.604], [8.824, 7.075, 22.744], [1.908, 0.739, 18.727], [7.496, 1.087, 17.824], [4.017, 0.948, 16.95], [3.584, 9.917, 20.725], [7.078, 5.924, 22.313], [8.826, 3.261, 21.211], [5.329, 3.464, 19.081], [4.801, 2.91, 14.413], [8.754, 5.947, 18.253], [6.502, 9.014, 16.783], [7.077, 0.675, 22.311], [8.827, 8.511, 21.208], [10.248, 1.008, 17.461], [1.825, 4.627, 22.684], [8.832, 9.884, 22.676], [3.489, 6.084, 16.953], [1.417, 2.179, 17.363], [1.827, 8.508, 21.208], [10.494, 3.62, 16.989], [3.42, 8.692, 17.016], [5.235, 8.62, 19.017], [5.325, 1.824, 22.739], [5.327, 3.263, 21.211], [5.331, 8.509, 21.21], [1.821, 7.069, 22.738], [7.078, 9.92, 20.728], [0.073, 5.923, 22.314], [0.203, 9.876, 18.577], [4.065, 3.57, 16.9], [1.828, 3.261, 21.209], [3.575, 5.922, 22.316], [1.951, 3.662, 18.899], [8.826, 1.824, 22.738], [7.079, 4.668, 20.729], [3.602, 10.138, 18.589], [6.694, 1.473, 15.425], [8.742, 2.225, 16.404], [6.596, 9.789, 14.557], [2.663, 9.442, 12.22], [6.337, 4.932, 14.16], [7.01, 3.647, 16.976], [2.938, 0.668, 11.496], [3.202, 2.059, 10.204], [5.161, 6.795, 15.142], [4.564, 10.086, 14.5], [7.385, 7.728, 14.353], [2.941, 1.62, 13.019], [1.799, 7.543, 16.883]]}, "structure_after_r2SCAN": {"cell_angstrom": [10.5, 10.5, 28.0], "elements": "Si O O O O Si Si O O O Si O Si O O Si Si O Si Si O O O O O O O Si O O Si O O O O O O O Si O Si Si O O Si O Si O O O O Si O O O O Si O O O Si O O Si O O Si O O Si Si Si O Hf Hf O O O O O O O O Hf O Hf O O O O O Hf O Hf O Hf O O O O O Hf Hf O O Hf Hf O O O O O Hf Hf O O O O Hf Hf O O O O Hf Hf O O O O Hf Hf O O Hf Hf O Hf Hf O O O Hf O Y Y O O O Ta O O O O O Ta", "tags": "000001011011011100101010101100101100001101100101011011011110000110100100221222121111112221212121122121112212111222111122122112111222222112212211111111111111", "positions_angstrom": [[2.89, 8.423, 5.832], [7.888, 6.806, 6.18], [8.286, 2.009, 7.158], [9.665, 8.575, 5.684], [4.387, 8.602, 5.256], [9.403, 2.232, 12.461], [6.776, 9.222, 8.713], [4.343, 4.061, 9.472], [0.395, 2.842, 12.418], [8.072, 8.752, 7.849], [1.971, 5.942, 13.535], [10.012, 4.463, 10.562], [1.938, 3.24, 6.899], [7.064, 10.501, 9.68], [0.354, 8.436, 12.072], [9.146, 5.666, 9.935], [1.843, 8.073, 8.373], [3.144, 2.26, 6.419], [9.633, 8.349, 11.02], [1.388, 6.0, 6.374], [5.949, 2.223, 10.594], [4.971, 0.527, 5.667], [1.511, 5.93, 17.902], [1.742, 9.541, 5.475], [7.696, 5.84, 10.627], [8.966, 5.626, 8.368], [9.979, 7.012, 10.208], [6.476, 6.314, 13.724], [0.643, 9.047, 7.832], [0.4, 2.81, 6.595], [10.25, 0.532, 10.079], [2.182, 4.626, 6.136], [2.52, 6.85, 12.321], [8.177, 3.274, 12.342], [7.006, 9.18, 5.422], [5.868, 2.868, 6.111], [1.496, 6.551, 7.905], [10.315, 5.756, 6.076], [1.912, 8.165, 11.618], [6.358, 7.994, 9.741], [8.16, 8.385, 6.255], [6.188, 0.646, 10.894], [6.733, 0.684, 12.449], [10.125, 0.452, 6.204], [8.85, 5.644, 6.745], [1.232, 0.384, 10.644], [0.329, 9.528, 6.294], [2.09, 8.153, 9.974], [4.987, 1.571, 8.17], [9.314, 1.228, 11.202], [0.59, 5.338, 12.921], [9.874, 1.693, 7.176], [9.632, 9.554, 9.975], [4.782, -0.137, 10.844], [2.157, 7.042, 5.396], [5.959, 6.837, 12.24], [6.971, 7.229, 11.031], [2.098, 4.29, 10.991], [8.129, 8.25, 11.661], [5.635, 9.435, 7.586], [4.702, 1.822, 6.578], [6.578, 3.609, 8.472], [3.113, 8.473, 7.449], [0.648, 4.265, 11.703], [9.005, 1.638, 13.952], [1.97, 3.516, 8.484], [2.855, 3.518, 9.802], [10.328, 1.296, 8.661], [8.047, 4.34, 6.281], [5.388, 2.832, 9.202], [7.188, 3.207, 7.003], [5.518, 9.542, 5.973], [3.925, 1.802, 20.567], [0.424, 0.331, 21.96], [4.553, 4.494, 14.968], [7.42, 1.801, 20.571], [5.669, 4.289, 22.337], [5.675, 6.73, 22.388], [5.919, 5.659, 17.956], [5.676, 9.538, 22.333], [1.781, 6.734, 14.942], [9.14, 3.128, 18.766], [2.22, 8.361, 18.713], [5.968, 1.723, 17.13], [5.668, 0.343, 18.624], [10.702, 4.453, 18.24], [0.421, 4.329, 20.38], [0.419, 7.053, 20.574], [0.429, 9.58, 20.376], [9.167, 8.764, 18.707], [2.177, 9.535, 22.331], [5.434, 7.272, 16.818], [3.922, 4.33, 20.381], [4.047, 4.419, 18.224], [0.422, 1.804, 20.574], [7.562, 4.452, 18.251], [0.701, 8.481, 16.612], [3.922, 7.05, 20.577], [9.17, 4.289, 22.335], [2.075, 1.131, 15.252], [7.427, 7.048, 20.568], [3.905, 0.827, 14.553], [6.89, 2.426, 13.597], [3.014, 4.749, 13.869], [2.176, 1.477, 22.383], [3.925, 0.331, 21.958], [7.33, 9.55, 18.256], [9.168, 6.733, 22.395], [2.235, 0.396, 18.45], [7.832, 0.789, 17.542], [4.225, 0.706, 16.658], [3.928, 9.575, 20.376], [7.423, 5.583, 21.964], [9.171, 2.919, 20.862], [5.674, 3.15, 18.732], [4.947, 2.603, 14.243], [9.11, 5.569, 17.874], [6.808, 8.719, 16.455], [7.421, 0.333, 21.962], [9.172, 8.169, 20.859], [10.597, 0.732, 17.218], [2.17, 4.285, 22.336], [9.176, 9.542, 22.328], [3.752, 5.8, 16.719], [1.833, 1.808, 17.028], [2.172, 8.166, 20.859], [10.928, 3.28, 16.635], [3.742, 8.401, 16.706], [5.571, 8.294, 18.693], [5.67, 1.482, 22.39], [5.671, 2.921, 20.862], [5.675, 8.167, 20.861], [2.166, 6.728, 22.389], [7.423, 9.579, 20.379], [0.418, 5.581, 21.965], [0.502, 9.586, 18.255], [4.259, 3.273, 16.62], [2.173, 2.919, 20.86], [3.919, 5.581, 21.967], [2.281, 3.304, 18.617], [9.17, 1.482, 22.389], [7.424, 4.326, 20.38], [3.93, 9.83, 18.258], [6.831, 1.12, 15.23], [9.101, 1.963, 16.204], [6.928, 9.468, 14.23], [2.744, 9.359, 12.25], [6.4, 4.648, 13.867], [7.322, 3.344, 16.596], [3.023, 0.504, 11.301], [3.192, 1.989, 10.106], [5.269, 6.504, 14.87], [4.891, 9.692, 14.228], [7.609, 7.3, 14.2], [3.167, 1.488, 12.788], [2.095, 7.267, 16.745]]}, "run_times": ["melt and quench of 2 cells with the learned potential PET-MAD, 64 runs (156 atoms): 2,221 to 5,518 s each on 4 vCPUs (AMD EPYC, Intel Xeon).", "r²SCAN relaxation, 127 runs (156 atoms): 96 to 543 s each on 16 vCPUs (AMD EPYC, Intel Xeon).", "HSE06 single point, 4 runs (156 atoms): 345 to 803 s each on 16 vCPUs (AMD EPYC, Intel Xeon)."]}